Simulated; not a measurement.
{"formula": "MgSnVF6", "space_group": "P-31c", "property": "effective masses", "method": {"name": "r²SCAN+U without spin–orbit coupling or phonons, as the bare bands' conductivity masses, averaged over each edge's carriers at 300 K", "program": "The DFT code and BoltzTraP2 26.3.1"}, "notes": ["A carrier's mass is the harmonic mean over directions.", "The distance to the next band is the least at one k-point, among the states within 0.1 eV of the edge.", "A density-of-states mass is that of one band with both spins which would hold as many carriers.", "Spin–orbit coupling on its heavy atoms can change the masses markedly.", "The moments are held in their order, which a real crystal may have lost at 300 K. Another order, even of nearly the same energy, can halve or double a heavy mass.", "These masses can depend strongly on the U, and with the same U two codes differed by a quarter in one of our tests. Real carriers in such a crystal may hop as small polarons, which are left out.", "Coordinates of k are in the reciprocal axes of the conventional cell.", "The remaining notes are on the crystal's structure and ground state.", "In our tests on five chlorides and bromides, the gap in r²SCAN with a U was up to 1.5 eV too narrow. We have tested no fluoride, whose gap may be several eV too narrow.", "r²SCAN+U can choose the wrong magnetic order, or give one to a crystal that really has none."], "caution": "Some of these results are doubtful; see the notes after them.", "structure": {"cell": {"a": 5.38, "c": 10.131}, "sites": [["Mg", "2c", "1/3", "2/3", 0.25], ["Sn", "2b", 0, 0, 0], ["V", "2d", "2/3", "1/3", 0.25], ["F", "12i", 0.0132, 0.3668, 0.1429]], "relaxed_in": "r²SCAN+U (U = 1 eV on V)", "starting_structure": "a calculated one from the Alexandria database"}, "values": {"electron_mass_mₑ": 0.88, "electron_masses_by_direction_mₑ": {"in the ab plane": 0.9, "along c": 0.85}, "electron_density_of_states_mass_mₑ": 0.89, "effective_density_of_conduction_states_at_300_K_per_cm3": 2.1e+19, "conduction_bottom_at": "Γ", "distance_to_the_next_conduction_band_of_its_spin_eV": 0.53, "distance_to_the_conduction_bottom_of_the_other_spin_eV": 0.14, "hole_mass_mₑ": 21, "hole_masses_by_direction_mₑ": {"in the ab plane": 24, "along c": 17}, "hole_density_of_states_mass_mₑ": 10, "effective_density_of_valence_states_at_300_K_per_cm3": 8.3e+20, "valence_top_at": "near k = (0.66, −0.33, 0.28)", "distance_to_the_next_valence_band_of_its_spin_eV": 0.0, "distance_to_the_valence_top_of_the_other_spin_eV": 2.45}, "ground_state": {"method": "r²SCAN+U", "program": "dft", "energy_above_hull_meV_per_atom": 86, "magnetic_order": "ferromagnetic", "kind_of_order_is_decided_in_this_method": false}, "notes_on_the_results": {"notes": ["A check of the slopes at some points suggests that the interpolation makes the holes about 10% too heavy.", "The remaining notes are on the crystal's structure and ground state.", "The magnetic order is undecided, since the lowest states are too close to rank with confidence.", "The gap depends on the order: in r²SCAN+U and on the same k-points, another state, with opposed spins and no net moment, has a gap that is 0.13 eV wider."], "on_the_method": {"known_error": "We have no test on magnets or on bands as narrow as its holes', whose masses depend strongly on the functional and the U, and whose real carriers often hop as small polarons."}}, "run_times": {"this_property": ["r²SCAN+U single point with band energies, 6 runs (18 atoms, 196 k-points, spin-polarised): from 15 s (bands at 35 k-points) to 43 s (bands at 320 k-points) on 16 vCPUs (AMD EPYC), summing to 2.7 min.", "BoltzTraP2, band interpolation and Boltzmann transport (18 atoms, 10 bands, 445 irreducible k-points): 7 s on 4 vCPUs (AMD EPYC).", "Together these used 44 vCPU-minutes."]}}